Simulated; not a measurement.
{"formula": "Li3InRh2O6", "space_group": "C2/m", "property": "orbital make-up of the electronic states", "method": {"name": "r²SCAN, with Löwdin's projections of the states", "program": "our DFT code", "known_error": "In our tests on 61 crystals, our DFT code and VASP agreed within 0.05 eV on a centre and 1 point on a share nine times in ten, but another choice of orbitals often changes a share by 10 to 60% of itself, and typically moves a centre by 0.1 eV, or by 0.3 for an early metal's d and 0.7 for a metal's p."}, "notes": ["Our DFT code projects the states on free atoms' orbitals, made orthogonal by Löwdin's method, and our own script averages over energy, so counts and shares are approximate.", "A shell's centre is the mean energy of the middle 80% of its filled states, over all its element's atoms, and its marks are the means around their 10% and 90% points. Its count includes its share of the bonds, so a formally empty shell has one too.", "What a shell has below the lowest energy that is counted, as in the 2s bands of N, O and F, is left out, so its count can be short.", "Energies are from the valence-band top, and states are counted down to −12 eV, or −17 for In 5s. A shell may have gaps between its marks, so its centre is a mean and needn't be a level. Weight in a distant band can pull a mark far out, and the centre too.", "The shares of the highest filled and the lowest empty state are means over any states that are degenerate with them. Those within 0.3 eV can differ, since a flatter band nearby can outweigh that state.", "The rest of the states lies in shells that aren't named, such as most elements' outer s, or in no orbital, as between the atoms. Most metals' empty p shells aren't projected on, so their neighbours' counts and shares take in part of that weight.", "These states are calculated without spin–orbit coupling, which would split In 5p.", "The remaining notes are on the crystal's structure and ground state.", "The gap of an oxide of Zn, Cd, In or tetravalent Sn in r²SCAN is often half the real one."], "values": {"filled_shells": {"In 5s": {"electrons_per_atom": 0.6, "centre_eV": -5.7, "lower_mark_eV": -7.1, "upper_mark_eV": -0.6}, "In 5p": {"electrons_per_atom": 0.7, "centre_eV": -5.11, "lower_mark_eV": -6.1, "upper_mark_eV": -2.8}, "Rh 4d": {"electrons_per_atom": 7.4, "centre_eV": -2.1, "lower_mark_eV": -5.7, "upper_mark_eV": -0.2}, "O 2p": {"electrons_per_atom": 5.0, "centre_eV": -3.9, "lower_mark_eV": -5.9, "upper_mark_eV": -1.4}}, "shares_within_0.3_eV_of_the_valence_band_top_percent": {"Rh 4d": 71, "O 2p": 27, "In 5p": 1, "the rest": 1}, "shares_within_0.3_eV_of_the_conduction_band_bottom_percent": {"Rh 4d": 60, "O 2p": 23, "In 5p": 3, "the rest": 14}, "shares_of_the_highest_filled_state_percent": {"Rh 4d": 72, "O 2p": 27, "In 5p": 1, "the rest": 1}, "shares_of_the_lowest_empty_state_percent": {"Rh 4d": 61, "O 2p": 19, "In 5p": 3, "the rest": 17}}, "structure": {"cell": {"a": 5.305, "b": 9.291, "c": 5.096, "beta": 108.84}, "sites": [["Li", "2a", 0, 0, 0], ["Li", "4g", 0, 0.3115, 0], ["In", "2d", 0, 0.5, 0.5], ["Rh", "4h", 0, 0.1662, 0.5], ["O", "4i", 0.2226, 0, 0.7327], ["O", "8j", 0.2453, 0.3267, 0.7341]], "relaxed_in": "r²SCAN", "starting_structure": "a calculated one from the Alexandria database"}, "ground_state": {"method": "r²SCAN", "program": "our DFT code", "energy_above_hull_meV_per_atom": 5, "magnetic_order": "none"}, "run_times": {"this_property": ["Our DFT code, r²SCAN single point with density of states (12 atoms, 180 k-points, 2,028-point k-mesh for the density of states): 26 s on 16 vCPUs (Intel Xeon)."]}}